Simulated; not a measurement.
{"formula": "LaSc6Zr2", "space_group": "P-6m2", "property": "orbital make-up of the electronic states", "method": {"name": "r²SCAN, with Löwdin's projections of the states", "program": "our DFT code", "known_error": "In our tests on 61 crystals, our DFT code and VASP agreed within 0.05 eV on a centre and 1 point on a share nine times in ten, but another choice of orbitals often changes a share by 10 to 60% of itself, and typically moves a centre by 0.1 eV, or by 0.3 for an early metal's d and 0.7 for a metal's p."}, "notes": ["Our DFT code projects the states on free atoms' orbitals, made orthogonal by Löwdin's method, and our own script averages over energy, so counts and shares are approximate.", "A shell's centre is the mean energy of the middle 80% of its filled states, over all its element's atoms, and its marks are the means around their 10% and 90% points. Its count includes its share of the bonds, so a formally empty shell has one too.", "Energies are from the Fermi level, and states are counted down to −12 eV, or −17 for La 5d, Sc 3d and Zr 4d. A shell may have gaps between its marks, so its centre is a mean and needn't be a level. Weight in a distant band can pull a mark far out, and the centre too.", "Densities of states are of both spins, and are converged to about 5%, except beside narrow peaks and in dips. Those at the Fermi level are averaged over about 0.1 eV, so beside a steep edge they take in its tail.", "The rest of the states lies in shells that aren't named, such as most elements' outer s, or in no orbital, as between the atoms. Most metals' empty p shells aren't projected on, so their neighbours' counts and shares take in part of that weight.", "The d shells of La and Sc are wide enough to take in part of the neighbours' states, so their weight in the filled states and at the Fermi level can be too high.", "The f shell of La is empty in the free atom, so its count is mixed in from other states, and its weight in the filled states and at the Fermi level depends much on the projection.", "The remaining notes are on the crystal's structure and ground state.", "r²SCAN can give a metal moments that are too large, or that the real one lacks, and can choose the wrong order."], "caution": "The crystal's structure or ground state is in some doubt; see the notes after the results.", "structure": {"cell": {"a": 3.311, "c": 24.565}, "sites": [["La", "1a", 0, 0, 0], ["Sc", "2g", 0, 0, 0.2317], ["Sc", "2g", 0, 0, 0.4377], ["Sc", "2h", "1/3", "2/3", 0.125], ["Zr", "2h", "1/3", "2/3", 0.336]], "relaxed_in": "r²SCAN", "starting_structure": "a calculated one from the Alexandria database"}, "values": {"filled_shells": {"La 5d": {"electrons_per_atom": 2.7, "centre_eV": -1.1, "lower_mark_eV": -2.5, "upper_mark_eV": -0.2}, "La 4f": {"electrons_per_atom": 0.1, "centre_eV": -0.56, "lower_mark_eV": -1.5, "upper_mark_eV": -0.1}, "Sc 3d": {"electrons_per_atom": 1.8, "centre_eV": -0.89, "lower_mark_eV": -2.0, "upper_mark_eV": -0.2}, "Zr 4d": {"electrons_per_atom": 3.1, "centre_eV": -1.17, "lower_mark_eV": -2.2, "upper_mark_eV": -0.3}}, "states_at_the_fermi_level_per_eV_per_atom": 1.12, "mean_states_per_eV_per_atom_in_ranges_from_the_fermi_level": {"−1.5 to 0 eV": 1.28, "−0.3 to 0 eV": 1.28, "0 to 0.3 eV": 1.04, "0 to 1.5 eV": 1.49}, "shares_at_the_fermi_level_percent": {"Sc 3d": 49, "Zr 4d": 23, "La 5d": 14, "La 4f": 2, "the rest": 12}, "states_at_the_fermi_level_per_eV_per_atom_of_its_element": {"La 5d": 1.45, "La 4f": 0.22, "Sc 3d": 0.81, "Zr 4d": 1.13}}, "ground_state": {"method": "r²SCAN", "program": "our DFT code", "energy_above_hull_meV_per_atom": 87, "magnetic_order": "ferromagnetic", "kind_of_order_is_decided_in_this_method": false}, "notes_on_the_results": {"notes": ["Within 1.5 eV of the Fermi level the density of states, per eV and atom and averaged over about 0.1 eV, is highest (2.08) at +1.35 eV. Within 1.5 eV of the Fermi level it is lowest (0.92) at the lower end of that range.", "The remaining notes are on the crystal's structure and ground state.", "The magnetic order is undecided, since the lowest states are too close to rank with confidence."]}, "run_times": {"this_property": ["Our DFT code, r²SCAN single point with density of states, 2 runs (9 atoms, 1,587-point k-mesh for the density of states, spin-polarised): 40 s (432 k-points) and 2.5 min (1,083 k-points) on 16 vCPUs."]}}